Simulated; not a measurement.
{"formula": "NaAgPuI6", "space_group": "P312", "property": "altermagnetism and spin splitting", "method": {"name": "r²SCAN+U (U = 1 eV on Pu)", "program": "dft", "known_error": "Its classing of a given order agreed with a second analysis for all 137 antiferromagnets in our tests, so it is as sure as the calculated order and structure."}, "notes": ["These values belong to the calculated collinear order, which may well not be the real one, and another order would have others.", "The values leave out spin–orbit coupling.", "The remaining notes are on the crystal's structure and ground state.", "The moments on plutonium are the spins alone, without the orbital moment, which opposes the spin and is usually as large or larger. The real moments on plutonium, and their order, may be quite different, or they may vanish. With five 5f electrons plutonium's real moment is about 1 μB at most, and with six it is zero, so a larger spin here doesn't mean a larger real moment.", "r²SCAN+U can choose the wrong magnetic order, or give one to a crystal that really has none."], "caution": "The crystal's structure or ground state is in some doubt; see the notes after the results.", "structure": {"cell": {"a": 7.538, "c": 7.314}, "sites": [["Na", "1a", 0, 0, 0], ["Ag", "1d", "1/3", "2/3", 0.5], ["Pu", "1f", "2/3", "1/3", 0.5], ["I", "6l", 0.3507, 0.0046, 0.2555]], "relaxed_in": "r²SCAN+U (U = 1 eV on Pu)", "starting_structure": "a calculated one from the Alexandria database"}, "values": {"is_altermagnet": false, "largest_spin_moment_within_a_sphere_μB": 4.41}, "ground_state": {"method": "r²SCAN+U", "program": "dft", "energy_above_hull_meV_per_atom": 68, "magnetic_order": "antiferromagnetic"}, "notes_on_the_results": {"notes": ["In the calculated order, spins are parallel out to 7.31 Å, and opposed in 2/3 of the Pu–Pu pairs at 7.54 Å and in 2/3 at 10.50 Å. The real crystal's pattern can be another.", "It isn't an altermagnet, since a translation takes one spin's atoms to the other's, which makes the two spins' bands the same at every k-point. None of the orders that were searched is one.", "The remaining notes are on the crystal's structure and ground state.", "The ground state's band edges weren't searched for again with spin–orbit coupling, so its gap with that may be too wide."]}}